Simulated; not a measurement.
{"formula": "In2Ga2Sn", "space_group": "P4/mbm", "property": "relaxed structure and formation energy", "method": {"name": "r²SCAN", "program": "dft", "known_error": "On alloys and other crystals with few anions or none in our tests, it missed measured formation enthalpies by 0.05 eV per atom and volumes by 1.5% on average. Its competing phases and elements may have used any of our builds. Put on one zero, their energies agreed within 0.13 meV per atom in nine of ten, but about one magnetic run in fifty ended in another state."}, "notes": ["A learned potential took the relaxation's first steps, and DFT finished it. No distortion of lower symmetry was looked for, except any that an order of spins or orbitals brings, so the crystal may be unstable against one.", "The values with spin–orbit coupling rest on a further run, with no atom moved. All the others leave it out.", "The hull is built from a list of measured and predicted phases of these elements, in the same method. Most of those were relaxed by a learned potential and then loosely by DFT, which in a few left the potential's cell as it was.", "The states at the Fermi level are averaged over about 0.1 eV.", "The formation energy is relative to tetragonal In, α-Ga and grey Sn.", "Our list of phases has no other structure of this formula, so none was compared.", "r²SCAN puts grey tin, the reference for Sn, about 0.1 eV per atom too far below white tin, the metal (against the real difference in Mehl et al., arXiv:2010.07168). So a metal's formation energy can be about 0.1 eV too high for each Sn atom, as our fit to measured intermetallics also finds, with a wide scatter. That changes its energy above the hull only where elemental Sn is a competing phase."], "structure": {"cell": {"a": 7.465, "c": 4.253}, "sites": [["In", "4g", 0.183, 0.683, 0], ["Ga", "4h", 0.3771, 0.8771, 0.5], ["Sn", "2b", 0, 0, 0.5]], "relaxed_in": "r²SCAN", "before_relaxation": {"source": "a calculated one from the Alexandria database", "space_group": "P4/mbm", "cell": {"a": 7.541, "c": 4.303}, "sites": [["In", "4g", 0.1782, 0.6782, 0], ["Ga", "4h", 0.3754, 0.8754, 0.5], ["Sn", "2b", 0, 0, 0.5]]}}, "values": {"formation_energy_eV_per_atom": 0.109, "energy_above_hull_meV_per_atom": 109, "cohesive_energy_eV_per_atom": 2.64, "band_gap_eV": 0.0, "states_at_fermi_level_per_eV_per_atom": 0.4, "unenhanced_sommerfeld_coefficient_mJ_per_K2_per_mol_of_atoms": 0.95, "density_g_per_cm3": 6.84, "volume_Å3_per_atom": 23.7, "magnetic_order": "none", "formation_energy_with_spin_orbit_eV_per_atom": 0.111, "band_gap_with_spin_orbit_eV": 0.0, "states_at_fermi_level_with_spin_orbit_per_eV_per_atom": 0.4, "dimensions_of_bonding": 3, "is_polar": false, "nearest_neighbours_Å": {"Ga–Ga": 2.59, "In–Ga": 2.95, "Ga–Sn": 2.96}, "neighbours": {"In": "6 Ga (2 at 2.95 and 4 at 3.15 Å) and 4 Sn at 3.46 Å", "Ga": "1 Ga at 2.59 Å, 6 In (2 at 2.95 and 4 at 3.15 Å) and 2 Sn at 2.96 Å", "Sn": "4 Ga at 2.96 Å and 8 In at 3.46 Å [distorted cuboctahedron]"}, "shortest_distances_of_other_pairs_Å": {"In–In": 3.86}, "lowest_mixture_of_other_formulas": [{"formula": "Ga", "share_of_atoms": 0.4}, {"formula": "In", "share_of_atoms": 0.4}, {"formula": "Sn", "share_of_atoms": 0.2}], "energy_above_that_mixture_meV_per_atom": 109}, "notes_on_the_results": {"notes": ["No moments survive from a start with parallel spins."]}, "run_times": {"relaxation_and_ground_state": ["The learned potential PET-MAD, first guess at the structure, which DFT may not use (10 atoms): 8 s on 4 vCPUs (AMD EPYC).", "r²SCAN single point, 4 runs (10 atoms): from 8 s (160 k-points, light settings) to 20 s (384 k-points) on 4 vCPUs (Intel Xeon), summing to 55 s.", "r²SCAN relaxation, 2 runs (10 atoms): 12 s (384 k-points, 5 steps) and 13 s (160 k-points, 7 steps) on 16 vCPUs.", "r²SCAN single point with band energies (10 atoms, 180 k-points, bands at 118 k-points): 5 s on 16 vCPUs (AMD EPYC).", "r²SCAN single point with density of states (10 atoms, 108 k-points, 864-point k-mesh for the density of states): 26 s on 4 vCPUs (Intel Xeon).", "r²SCAN+SOC single point with density of states (10 atoms, 108 k-points, 864-point k-mesh for the density of states): 23 s on 16 vCPUs (AMD EPYC).", "Together these used 20 vCPU-minutes."]}}